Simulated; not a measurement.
{"series": "Capture at the (+2/+1) level of interstitial V, in several hosts", "what_changes": "the host", "about": "These values are gathered from the members' own records, and the series may have further members that aren't given here. A pair of members is compared in the methods that have both. The methods disagree on it if two put it in opposite orders, each by more than any stated margin, and it's otherwise too close to tell if one is within that margin. Signs are counted likewise. A percentage is null where the mean size is within the margin. Agreement between methods doesn't show that they're right.", "quantities": [{"quantity": "the level above the valence band, in eV", "methods_and_checks": ["DFT, in supercells of 120 to 224 sites, with the screened hybrid HSE06, r²SCAN with 1/ε∞ of exact exchange (DD-r²SCAN), the middle-range hybrid HISS and plain r²SCAN. Each has its own band edges and its own curves, along the line between the two charges' minima. A small v is a vacancy. HSE06's levels passed their lab check, missing 55 measured ones, mostly in Si, Ge and GaN, by 0.13 eV on average (10% of the gap), while HISS's and r²SCAN's failed it. HSE06's differences within a host missed by 0.14 eV, nearly their own mean size, its only three in oxides were about 0.4 eV too shallow, and no gate oxide or silicon nitride was checked."], "members": [{"member": "V_i in germanium", "HSE06": 0.31, "DD-r²SCAN": 0.29, "HISS": 0.47, "r²SCAN": 0.17}, {"member": "V_i in SiGe, ordered as zinc blende (the real alloy is random)", "HSE06": 0.41, "DD-r²SCAN": 0.41, "HISS": 0.57, "r²SCAN": 0.25}, {"member": "V_i in silicon", "note": "Its own record has further notes.", "HSE06": 0.43, "DD-r²SCAN": 0.4, "HISS": 0.63, "r²SCAN": 0.2}], "agreement": {"margin": 0.03, "all methods": {"on_each_member's_sign": {"agree": 3, "disagree": 0}, "on_each_pair's_order": {"agree": 1, "disagree": 1, "too_close_to_tell": 1}}, "DD-r²SCAN against HSE06": {"on_each_member's_sign": {"agree": 3, "disagree": 0}, "on_each_pair's_order": {"agree": 2, "disagree": 0, "too_close_to_tell": 1}, "mean_difference": -0.0167, "mean_absolute_difference_as_percent_of_the_mean_size": 4.3, "mean_absolute_difference_in_changes_between_members_as_percent_of_their_mean_size": 25.0}, "HISS against HSE06": {"on_each_member's_sign": {"agree": 3, "disagree": 0}, "on_each_pair's_order": {"agree": 2, "disagree": 0, "too_close_to_tell": 1}, "mean_difference": 0.173, "mean_absolute_difference_as_percent_of_the_mean_size": 45.2, "mean_absolute_difference_in_changes_between_members_as_percent_of_their_mean_size": 33.3}, "r²SCAN against HSE06": {"on_each_member's_sign": {"agree": 3, "disagree": 0}, "on_each_pair's_order": {"agree": 1, "disagree": 0, "too_close_to_tell": 2}, "mean_difference": -0.177, "mean_absolute_difference_as_percent_of_the_mean_size": 46.1, "mean_absolute_difference_in_changes_between_members_as_percent_of_their_mean_size": 75.0}}}, {"quantity": "the mean of the two charges' relaxation energies, in eV", "methods_and_checks": ["DFT, in supercells of 120 to 224 sites, with the screened hybrid HSE06, r²SCAN with 1/ε∞ of exact exchange (DD-r²SCAN), the middle-range hybrid HISS and plain r²SCAN. Each has its own band edges and its own curves, along the line between the two charges' minima. A small v is a vacancy. These missed their lab check: 20 in HSE06, mostly in GaN, were too large by 0.17 eV on average (53% of their mean), as an offset and not a factor, though changes within a host were good to 28%."], "members": [{"member": "V_i in germanium"}, {"member": "V_i in SiGe, ordered as zinc blende (the real alloy is random)"}, {"member": "V_i in silicon", "note": "Its own record has further notes."}]}, {"quantity": "the classical barrier to capturing a hole, in eV, where the level is in the gap and the curves give one under 2.5", "methods_and_checks": ["DFT, in supercells of 120 to 224 sites, with the screened hybrid HSE06, r²SCAN with 1/ε∞ of exact exchange (DD-r²SCAN), the middle-range hybrid HISS and plain r²SCAN. Each has its own band edges and its own curves, along the line between the two charges' minima. A small v is a vacancy. These missed their lab check: half of 16 in HSE06 were 0.12 to 2.3 eV where the measured activation energy is under 0.09, so a high one doesn't show that the real capture is slow."], "members": [{"member": "V_i in germanium"}, {"member": "V_i in SiGe, ordered as zinc blende (the real alloy is random)", "note": "HSE06's is over 2.5."}, {"member": "V_i in silicon", "note": "Its own record has further notes."}]}]}